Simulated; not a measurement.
{"formula": "Ta2Fe3Ge", "space_group": "P6_3/mmc", "property": "magnetic moments under pressure", "method": {"name": "r²SCAN, from cells of slightly less and more volume with the shape and atoms relaxed, at 0 K", "program": "dft", "known_error": "In our tests of r²SCAN on three strongly magnetic metals, the net moment's fall with pressure was within 12% of the measured one in two of them, but three times too small in YFe₂, and in 29 crystals whose d ln m/d ln V was 1 or more, another meta-GGA found no magnetic order in half, and typically differed by a factor of two in the rest."}, "notes": ["The values leave out spin–orbit coupling.", "The remaining notes are on the crystal's structure and ground state.", "r²SCAN can give a metal moments that are too large, or that the real one lacks, and can choose the wrong order."], "structure": {"cell": {"a": 4.84, "c": 8.063}, "sites": [["Ta", "4f", "1/3", "2/3", 0.0649], ["Fe", "6h", 0.828, 0.656, 0.25], ["Ge", "2a", 0, 0, 0]], "relaxed_in": "r²SCAN", "starting_structure": "a calculated one, made by putting other elements into a structure from the Materials Project or the Crystallography Open Database and relaxing it with the learned potential PET-OMat"}, "values": {"log_moment_slope_with_log_volume": 1.86, "hydrostatic_bulk_modulus_GPa": 191}, "ground_state": {"method": "r²SCAN", "program": "dft", "energy_above_hull_meV_per_atom": 0, "magnetic_order": "antiferromagnetic"}, "notes_on_the_results": {"notes": ["With 2% less and more volume (steps of 0.02 in ln V), and the shape and atoms relaxed, in the same magnetic order, the pressure changes by +3.99 and −3.66 GPa, which is a bulk modulus of 191 GPa. Each 1% of volume changes a by 0.30% and c by 0.41%.", "The integral of the spin density's size, which is 1.32 μB per atom, changes by −3.83% when squeezed and by +3.62% when stretched, so d ln m/d ln V is 1.86."]}, "run_times": {"this_property": ["r²SCAN relaxation in a fixed cell, 5 runs (12 atoms, 600 k-points, spin-polarised): from 19 s (1 step) to 36 s (3 steps) on 16 vCPUs (AMD EPYC), summing to 2.3 min."]}}